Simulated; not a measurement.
{"formula": "C8H6Br2CuN2", "space_group": "C2/m", "property": "band gap and magnetic moments under pressure", "method": {"name": "r²SCAN+rVV10, from cells of slightly less and more volume with the shape and atoms relaxed, at 0 K", "program": "dft", "known_error": "In our tests of r²SCAN on nine mostly stiff crystals without moments, the gap's dE/d ln V was on average 1.0 eV from the measured one and its dE/dP 7 meV per GPa, though a soft crystal's error per GPa can be many times that, and those tests say nothing of a magnet's slopes."}, "notes": ["Its molecules, chains or layers are only weakly bound to one another, so the modulus, and any slope per GPa, is rough.", "The remaining notes are on the crystal's structure and ground state.", "r²SCAN binds monovalent Cu in halides too weakly against divalent Cu and the metal, by 0.3 to 0.5 eV for each Cu atom in our tests against measurement. So it makes the real CuCl, CuBr and CuI unstable, and halides with less Cu too stable.", "Without a U, the gap in r²SCAN+rVV10 of a compound with moments on an open d shell can be several times too narrow.", "r²SCAN+rVV10 can choose the wrong magnetic order, or give one to a crystal that really has none."], "caution": "Some of these results are doubtful; see the notes after them.", "values": {"gap_slope_with_pressure_meV_per_GPa": -22.1, "gap_slope_with_log_volume_eV": 0.38, "least_direct_gap_slope_with_log_volume_eV": 0.26, "log_moment_slope_with_log_volume": 0.15, "hydrostatic_bulk_modulus_GPa": 17.1}, "structure": {"cell": {"a": 12.794, "b": 6.91, "c": 10.337, "beta": 107.45}, "sites": [["Cu", "4i", 0.0418, 0, 0.3399], ["C", "8j", 0.023, 0.3962, 0.7797], ["C", "8j", 0.0862, 0.2977, 0.8954], ["C", "8j", 0.1044, 0.3982, 0.4304], ["C", "8j", 0.1461, 0.3984, 0.0074], ["N", "8j", 0.0402, 0.2966, 0.3301], ["H", "8j", 0.0846, 0.1412, 0.8956], ["H", "8j", 0.1568, 0.3217, 0.5171], ["H", "8j", 0.1923, 0.3206, 0.0974], ["Br", "4i", 0.1412, 0, 0.6323], ["Br", "4i", 0.1923, 0, 0.2482]], "relaxed_in": "r²SCAN+rVV10", "starting_structure": "a measured one from the Crystallography Open Database"}, "ground_state": {"method": "r²SCAN+rVV10", "program": "dft", "energy_above_hull_meV_per_atom": 248, "band_gap_eV": 1.21, "magnetic_order": "antiferromagnetic"}, "notes_on_the_results": {"notes": ["With 2% less and more volume (steps of 0.02 in ln V), and the shape and atoms relaxed, in the same magnetic order, the pressure changes by +0.37 and −0.31 GPa, which is a bulk modulus of 17.1 GPa. Each 1% of volume changes a by 0.70%, b by 0.03% and c by 0.28%, and the angles too.", "The r²SCAN+rVV10 gap changes by −8 meV when squeezed and by +8 meV when stretched, so dE/d ln V is 0.38 eV and dE/dP is −22.1 meV per GPa.", "The least direct gap changes by −5 meV when squeezed and by +5 meV when stretched, so its dE/d ln V is 0.26 eV and its dE/dP is −15.4 meV per GPa.", "The integral of the spin density's size, which is 0.06 μB per atom, changes by −0.32% when squeezed and by +0.28% when stretched, so d ln m/d ln V is 0.15.", "A slope of under 1 eV in the volume is within the method's error, so even its sign is unsure."]}, "run_times": {"this_property": ["r²SCAN+rVV10 relaxation in a fixed cell, 9 runs (76 atoms, 45 k-points, spin-polarised): from 42 s (2 steps) to 2.7 min (7 steps) on 16 vCPUs, summing to 13 min.", "r²SCAN+rVV10 single point with band energies, 3 runs (76 atoms, 45 k-points, bands at 31 k-points, spin-polarised): 43 to 47 s each on 16 vCPUs (AMD EPYC), summing to 2.3 min.", "Together these used 3.9 vCPU-hours."]}}